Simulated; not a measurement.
{"series": "Permittivity and gap: perovskite SrZrO₃ with n times 1 Sn for Zr, with its cations in a quasi-random order, stress-free", "what_changes": "the share", "about": "These values are gathered from the members' own records, and the series may have further members that aren't given here. A pair of members is compared in the methods that have both. The methods disagree on it if two put it in opposite orders, each by more than any stated margin, and it's otherwise too close to tell if one is within that margin. Signs are counted likewise. A percentage is null where the mean size is within the margin. Agreement between methods doesn't show that they're right.", "quantities": [{"quantity": "1000 over the mean static permittivity", "methods_and_checks": [{"for": ["n = 0"], "about": "DFT in VASP at 0 K, in small ordered cells, from structures that the learned potential PET-MAD proposed. Each functional has its own relaxations. A ferroelectric cell's permittivity is that of one frozen domain. So a dopant or strain that makes it more polar can lower it here, and yet raise it at room temperature, by bringing the Curie point nearer. No such permittivity has a check against measurements. Of the checks against measurements that bear on such cells, r²SCAN+rVV10 passed 2 and missed none, as the members' records say."}, {"for": ["n = 2 in 8 formula units, Sr₈Zr₆Sn₂O₂₄", "n = 4 in 8 formula units, Sr₈Zr₄Sn₄O₂₄", "n = 6 in 8 formula units, Sr₈Zr₂Sn₆O₂₄"], "about": "DFT in VASP at 0 K, in small ordered cells, from structures that the learned potential PET-MAD proposed. Each functional has its own relaxations. A ferroelectric cell's permittivity is that of one frozen domain. So a dopant or strain that makes it more polar can lower it here, and yet raise it at room temperature, by bringing the Curie point nearer. No such permittivity has a check against measurements. Of the checks against measurements that bear on such cells, r²SCAN+rVV10 passed 2 and missed 1, as the members' records say. It missed the check of changes with doping and alloying. A doped cell is one arrangement in one shape of cell, either of which can decide the sign of a change."}], "members": [{"member": "n = 0", "r²SCAN+rVV10": 29.1, "PBEsol": 26.8, "LDA": 30.5}, {"member": "n = 2 in 8 formula units, Sr₈Zr₆Sn₂O₂₄", "note": "As the cell repeats, its added Sn atoms form endless rows of sites under 4 Å apart.", "r²SCAN+rVV10": 36.0, "PBEsol": 33.8, "LDA": 37.6}, {"member": "n = 4 in 8 formula units, Sr₈Zr₄Sn₄O₂₄", "note": "As the cell repeats, its added Sn atoms form an endless network of sites under 4 Å apart.", "r²SCAN+rVV10": 44.7, "PBEsol": 42.1, "LDA": 45.6}, {"member": "n = 6 in 8 formula units, Sr₈Zr₂Sn₆O₂₄", "note": "As the cell repeats, its remaining Zr atoms form endless rows of sites under 4 Å apart.", "r²SCAN+rVV10": 53.5, "PBEsol": 50.2, "LDA": 54.3}], "agreement": {"margin": 0.6, "all methods": {"on_each_member's_sign": {"agree": 4, "disagree": 0}, "on_each_pair's_order": {"agree": 6, "disagree": 0}}, "PBEsol against r²SCAN+rVV10": {"on_each_member's_sign": {"agree": 4, "disagree": 0}, "on_each_pair's_order": {"agree": 6, "disagree": 0}, "mean_difference": -2.6, "mean_absolute_difference_as_percent_of_the_mean_size": 6.4, "mean_absolute_difference_in_changes_between_members_as_percent_of_their_mean_size": 4.4}, "LDA against r²SCAN+rVV10": {"on_each_member's_sign": {"agree": 4, "disagree": 0}, "on_each_pair's_order": {"agree": 6, "disagree": 0}, "mean_difference": 1.17, "mean_absolute_difference_as_percent_of_the_mean_size": 2.9, "mean_absolute_difference_in_changes_between_members_as_percent_of_their_mean_size": 3.5}}}, {"quantity": "the permittivity between fields of ±1 MV/cm along the most polarisable axis", "methods_and_checks": [{"for": ["n = 0"], "about": "DFT in VASP at 0 K, in small ordered cells, from structures that the learned potential PET-MAD proposed. Each functional has its own relaxations. For such cells it has no check against measurements."}, {"for": ["n = 2 in 8 formula units, Sr₈Zr₆Sn₂O₂₄", "n = 4 in 8 formula units, Sr₈Zr₄Sn₄O₂₄", "n = 6 in 8 formula units, Sr₈Zr₂Sn₆O₂₄"], "about": "DFT in VASP at 0 K, in small ordered cells, from structures that the learned potential PET-MAD proposed. Each functional has its own relaxations. For such cells it has no check against measurements. A doped cell is one arrangement in one shape of cell, either of which can decide the sign of a change."}], "members": [{"member": "n = 0", "r²SCAN+rVV10": 35.9, "PBEsol": 39.4, "LDA": 35.1}, {"member": "n = 2 in 8 formula units, Sr₈Zr₆Sn₂O₂₄", "note": "As the cell repeats, its added Sn atoms form endless rows of sites under 4 Å apart.", "r²SCAN+rVV10": 30.1, "PBEsol": 33.5, "LDA": 29.5}, {"member": "n = 4 in 8 formula units, Sr₈Zr₄Sn₄O₂₄", "note": "As the cell repeats, its added Sn atoms form an endless network of sites under 4 Å apart.", "r²SCAN+rVV10": 23.0, "PBEsol": 25.1, "LDA": 23.0}, {"member": "n = 6 in 8 formula units, Sr₈Zr₂Sn₆O₂₄", "note": "As the cell repeats, its remaining Zr atoms form endless rows of sites under 4 Å apart.", "r²SCAN+rVV10": 19.6, "PBEsol": 21.4, "LDA": 19.8}], "agreement": {"margin": 1.1, "all methods": {"on_each_member's_sign": {"agree": 4, "disagree": 0}, "on_each_pair's_order": {"agree": 6, "disagree": 0}}, "PBEsol against r²SCAN+rVV10": {"on_each_member's_sign": {"agree": 4, "disagree": 0}, "on_each_pair's_order": {"agree": 6, "disagree": 0}, "mean_difference": 2.7, "mean_absolute_difference_as_percent_of_the_mean_size": 9.9, "mean_absolute_difference_in_changes_between_members_as_percent_of_their_mean_size": 11.4}, "LDA against r²SCAN+rVV10": {"on_each_member's_sign": {"agree": 4, "disagree": 0}, "on_each_pair's_order": {"agree": 6, "disagree": 0}, "mean_difference": -0.3, "mean_absolute_difference_as_percent_of_the_mean_size": 1.5, "mean_absolute_difference_in_changes_between_members_as_percent_of_their_mean_size": 6.4}}}, {"quantity": "the gap, in eV", "methods_and_checks": [{"for": ["n = 0"], "about": "DFT in VASP at 0 K, in small ordered cells, from structures that the learned potential PET-MAD proposed. Each functional has its own relaxations, but for the hybrids and any G₀W₀, which are on the r²SCAN+rVV10 structures. Of the checks against measurements that bear on such cells, HSE06 passed 1 and missed none, as the members' records say."}, {"for": ["n = 2 in 8 formula units, Sr₈Zr₆Sn₂O₂₄", "n = 4 in 8 formula units, Sr₈Zr₄Sn₄O₂₄", "n = 6 in 8 formula units, Sr₈Zr₂Sn₆O₂₄"], "about": "DFT in VASP at 0 K, in small ordered cells, from structures that the learned potential PET-MAD proposed. Each functional has its own relaxations, but for the hybrids and any G₀W₀, which are on the r²SCAN+rVV10 structures. Of the checks against measurements that bear on such cells, HSE06 passed 1 and missed none, as the members' records say. A doped cell is one arrangement in one shape of cell, either of which can decide the sign of a change."}], "members": [{"member": "n = 0", "r²SCAN+rVV10": 4.3, "PBEsol": 3.76, "LDA": 3.8, "HSE06": 5.35, "dielectric-dependent hybrid": 5.77}, {"member": "n = 2 in 8 formula units, Sr₈Zr₆Sn₂O₂₄", "note": "As the cell repeats, its added Sn atoms form endless rows of sites under 4 Å apart.", "r²SCAN+rVV10": 4.32, "PBEsol": 3.57, "LDA": 3.81, "HSE06": 5.36, "dielectric-dependent hybrid": 5.81}, {"member": "n = 4 in 8 formula units, Sr₈Zr₄Sn₄O₂₄", "note": "As the cell repeats, its added Sn atoms form an endless network of sites under 4 Å apart.", "r²SCAN+rVV10": 4.01, "PBEsol": 3.26, "LDA": 3.51, "HSE06": 5.03, "dielectric-dependent hybrid": 5.53}, {"member": "n = 6 in 8 formula units, Sr₈Zr₂Sn₆O₂₄", "note": "As the cell repeats, its remaining Zr atoms form endless rows of sites under 4 Å apart.", "r²SCAN+rVV10": 3.33, "PBEsol": 2.6, "LDA": 2.86, "HSE06": 4.33, "dielectric-dependent hybrid": 4.85}], "agreement": {"margin": 0.02, "all methods": {"on_each_member's_sign": {"agree": 4, "disagree": 0}, "on_each_pair's_order": {"agree": 5, "disagree": 1}}, "PBEsol against r²SCAN+rVV10": {"on_each_member's_sign": {"agree": 4, "disagree": 0}, "on_each_pair's_order": {"agree": 5, "disagree": 0, "too_close_to_tell": 1}, "mean_difference": -0.693, "mean_absolute_difference_as_percent_of_the_mean_size": 17.4, "mean_absolute_difference_in_changes_between_members_as_percent_of_their_mean_size": 19.9}, "LDA against r²SCAN+rVV10": {"on_each_member's_sign": {"agree": 4, "disagree": 0}, "on_each_pair's_order": {"agree": 5, "disagree": 0, "too_close_to_tell": 1}, "mean_difference": -0.495, "mean_absolute_difference_as_percent_of_the_mean_size": 12.4, "mean_absolute_difference_in_changes_between_members_as_percent_of_their_mean_size": 3.7}, "HSE06 against r²SCAN+rVV10": {"on_each_member's_sign": {"agree": 4, "disagree": 0}, "on_each_pair's_order": {"agree": 5, "disagree": 0, "too_close_to_tell": 1}, "mean_difference": 1.03, "mean_absolute_difference_as_percent_of_the_mean_size": 25.8, "mean_absolute_difference_in_changes_between_members_as_percent_of_their_mean_size": 5.2}, "dielectric-dependent hybrid against r²SCAN+rVV10": {"on_each_member's_sign": {"agree": 4, "disagree": 0}, "on_each_pair's_order": {"agree": 5, "disagree": 0, "too_close_to_tell": 1}, "mean_difference": 1.5, "mean_absolute_difference_as_percent_of_the_mean_size": 37.6, "mean_absolute_difference_in_changes_between_members_as_percent_of_their_mean_size": 5.5}}}]}